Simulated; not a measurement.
{"formula": "HfZrO4", "space_group": "P2_1", "property": "a dopant's or impurity's charge states, levels and formation energy", "of": {"defect": "interstitial Mn"}, "series": ["Guests between the atoms in HfZrO4 (P2_1)", "Mn between the atoms in different crystals"], "results": {"r²SCAN": {"method": {"name": "r²SCAN supercell at one k-point, searched from several starting structures in PBEsol, corrected for its size, and set against HSE06's band edges, with the energies of the states that are stable or nearly so from a larger supercell of 192 atoms", "program": "VASP 6.6.1 for the supercells and the alignment of the band edges, and our DFT code for the host's permittivities, gap in HSE06 and competing phases, with our own scripts for the search, the relaxations and the size correction", "known_error": "As it's run here, against 10 measured levels of interstitials (all in Si or Ge), this method was 0.08 eV off on average, or 7% of the gap (18% at worst), where guessing mid-gap is 27% off. Any that it didn't find in the gap (2) count as at its edge. That passed our mark. The tests of the method as it's run here weren't blind: the calculation, and our rules for which values count, were refined after results on those cases had been seen, though nothing was fitted to them. Formation energies were checked only for 8 interstitial 3d metals in Si, and were 0.43 eV (16%) from measured ones on average, and mostly too low.", "formation_energies": "They are VASP's, all lowered by 0.05 eV, which is our DFT code's difference from it on single points at a charge of +2, each with its own elements. That is because VASP's PAW files here are lighter. At a charge of +5 the shifted energy still lies about 0.14 eV above our DFT code's."}, "values": {"host_band_gap_in_HSE06_eV": 5.71, "stable_charges": [4, 3, 2, 1, 0, -1, -2, -3], "further_charges_may_be_stable": true, "transition_levels": [{"charges": "+4/+3", "above_valence_band_eV": 1.97, "below_conduction_band_eV": 3.74}, {"charges": "+3/+2", "above_valence_band_eV": 2.6, "below_conduction_band_eV": 3.11}, {"charges": "+2/+1", "above_valence_band_eV": 3.41, "below_conduction_band_eV": 2.29}, {"charges": "+1/0", "above_valence_band_eV": 4.2, "below_conduction_band_eV": 1.51}, {"charges": "0/-1", "above_valence_band_eV": 4.34, "below_conduction_band_eV": 1.37}, {"charges": "-1/-2", "above_valence_band_eV": 5.07, "below_conduction_band_eV": 0.63}, {"charges": "-2/-3", "above_valence_band_eV": 5.17, "below_conduction_band_eV": 0.54}], "formation_energy_with_fermi_level_at_valence_band_top_eV": {"+4": -7.73, "+3": -5.76, "+2": -3.16, "+1": 0.25, "0": 4.45, "-1": 8.79, "-2": 13.86, "-3": 19.03}, "formation_energy_with_fermi_level_in_mid_gap_eV": 2.54, "growth_for_these_energies": {"favours_the_defect": "most", "chemical_potentials_from_elements_at_0_K_eV": {"Mn": 0.0}, "in_equilibrium_with": ["elemental Mn"]}, "unpaired_electrons": {"+4": 3, "+3": null, "+2": null, "+1": 2, "0": 1, "-1": 0, "-2": 1, "-3": 0}, "capture_of_a_carrier": {"charge_before": 3, "captures": "electron", "zero_phonon_line_eV": 3.11, "relaxation_energy_eV": 1.0, "mean_phonon_energy_meV": 61, "huang_rhys_factor": 16.5, "classical_barrier_to_nonradiative_capture_eV": 1.12, "emission_peak_if_radiative_eV": 2.11, "emission_width_at_300_K_eV": 0.64}}, "bader_charges": {"method": "Bader's partition of r²SCAN's density in our DFT code, on VASP's structures and spins, in units of e. They are usually much smaller than formal charges.", "by_the_cell's_charge": {"+5": {"guest": 1.9, "nearest_neighbours": [{"element": "O", "count": 6, "mean_charge": -1.24, "in_the_perfect_crystal": -1.36}]}, "+4": {"guest": 1.91, "nearest_neighbours": [{"element": "O", "count": 6, "mean_charge": -1.26, "in_the_perfect_crystal": -1.36}]}, "+3": {"guest": 1.61, "nearest_neighbours": [{"element": "O", "count": 6, "mean_charge": -1.29, "in_the_perfect_crystal": -1.36}]}, "+2": {"guest": 1.29, "nearest_neighbours": [{"element": "O", "count": 6, "mean_charge": -1.32, "in_the_perfect_crystal": -1.36}]}, "+1": {"guest": 0.99, "nearest_neighbours": [{"element": "O", "count": 5, "mean_charge": -1.34, "in_the_perfect_crystal": -1.36}]}, "0": {"guest": 0.72, "nearest_neighbours": [{"element": "O", "count": 5, "mean_charge": -1.34, "in_the_perfect_crystal": -1.36}]}, "−1": {"guest": 0.49, "nearest_neighbours": [{"element": "O", "count": 5, "mean_charge": -1.34, "in_the_perfect_crystal": -1.35}]}, "−2": {"guest": 0.3, "nearest_neighbours": [{"element": "O", "count": 4, "mean_charge": -1.36, "in_the_perfect_crystal": -1.36}]}, "−3": {"guest": 0.03, "nearest_neighbours": [{"element": "O", "count": 4, "mean_charge": -1.35, "in_the_perfect_crystal": -1.36}]}}}, "second_code": {"method": "Our DFT code repeated the stable states in r²SCAN as single points on VASP's structures and spins, with its own PAW files and its own energies of the elements. It then searched each for a lower electronic state, with the spin free and the atoms held. The structures, the band edges, any change in a larger supercell and any hydrogen-like estimate are taken from the first calculation, so those aren't checked.", "levels_above_valence_band": {"(+4/+3)": {"VASP_eV": 1.97, "dft_eV": 1.98, "difference_as_percent_of_the_gap": 0.2}, "(+3/+2)": {"VASP_eV": 2.6, "dft_eV": 2.65, "difference_as_percent_of_the_gap": 0.9}, "(+2/+1)": {"VASP_eV": 3.41, "dft_eV": 3.41, "difference_as_percent_of_the_gap": -0.1}, "(+1/0)": {"VASP_eV": 4.2, "dft_eV": 4.21, "difference_as_percent_of_the_gap": 0.3}, "(0/−1)": {"VASP_eV": 4.34, "dft_eV": 4.35, "difference_as_percent_of_the_gap": 0.3}, "(−1/−2)": {"VASP_eV": 5.07, "dft_eV": 5.1, "difference_as_percent_of_the_gap": 0.4}, "(−2/−3)": {"VASP_eV": 5.17, "dft_eV": 5.21, "difference_as_percent_of_the_gap": 0.6}}, "formation_energy_from_the_elements_in_mid_gap": {"VASP_eV": 2.59, "dft_eV": 2.54, "difference_as_percent": -1.9}, "search_by_charge": {"+5": "It found no state more than 0.05 eV lower.", "+4": "It found no state more than 0.05 eV lower.", "+3": "It found no state more than 0.05 eV lower.", "+2": "It found no state more than 0.05 eV lower.", "+1": "It found no state more than 0.05 eV lower.", "0": "It found no state more than 0.05 eV lower.", "−1": "It found no state more than 0.05 eV lower.", "−2": "It found no state more than 0.05 eV lower.", "−3": "It found no state more than 0.05 eV lower."}}, "g0w0": {"method": "Our DFT code ran G₀W₀ from r²SCAN, without spin–orbit coupling, on the host's own cell, with a k-mesh of 3×3×3, and on the defect's closed shells, with the supercell's 96 sites and one k-point. A closed shell's quasiparticle gives the level with the atoms held, and our own code corrects that for the cell's size, taking its charge as a point. VASP's energy of the relaxation that follows is added where an electron leaves, and subtracted where one arrives. A level that takes several electrons at once is the mean of its steps. These levels weren't converged in the cell's size or checked against measurements, and a d or f level can depend strongly on the functional from which G₀W₀ starts.", "host's_gap_eV": 6.01, "levels": {"(0/−1)": {"r²SCAN's_level_as_percent_of_HSE06's_gap": 76, "G₀W₀'s_level_above_its_valence_band_eV": 4.32, "as_percent_of_its_gap": 72, "steps": [{"from_charge": -1, "to_charge": 0, "G₀W₀'s_level_with_the_atoms_held_eV": 3.53, "r²SCAN's_relaxation_energy_eV": 0.8, "change_in_a_larger_supercell_eV": -0.01}]}, "(−2/−3)": {"r²SCAN's_level_as_percent_of_HSE06's_gap": 91, "G₀W₀'s_level_above_its_valence_band_eV": 5.19, "as_percent_of_its_gap": 86, "steps": [{"from_charge": -3, "to_charge": -2, "G₀W₀'s_level_with_the_atoms_held_eV": 4.28, "r²SCAN's_relaxation_energy_eV": 0.93, "change_in_a_larger_supercell_eV": -0.02}]}}}}, "HSE06": {"method": {"name": "HSE06 supercell at one k-point, with the atoms relaxed from where r²SCAN left them after a search in PBEsol, and also from where the other hybrid did, and corrected for its size, with r²SCAN's changes of energy in a larger supercell of 192 atoms", "program": "Our DFT code, after the semilocal runs in VASP 6.6.1, with our own scripts for the search, the relaxations and the size correction", "known_error": "As it's run here, against 9 measured levels of interstitials (all in Si or Ge), this method was 0.13 eV off on average, or 12% of the gap (28% at worst), where guessing mid-gap is 26% off. Any that it didn't find in the gap (2) count as at its edge. That missed our pass mark, since it lacked over a fifth of the levels. It gave no value for 1 more. The tests of the method as it's run here weren't blind: the calculation, and our rules for which values count, were refined after results on those cases had been seen, though nothing was fitted to them."}, "values": {"host_band_gap_eV": 5.74, "stable_charges": [4, 3, 2, 1, 0, -1, -2, -3], "further_charges_may_be_stable": true, "transition_levels": [{"charges": "+4/+3", "above_valence_band_eV": 1.76, "below_conduction_band_eV": 3.98}, {"charges": "+3/+2", "above_valence_band_eV": 2.49, "below_conduction_band_eV": 3.24}, {"charges": "+2/+1", "above_valence_band_eV": 3.76, "below_conduction_band_eV": 1.97}, {"charges": "+1/0", "above_valence_band_eV": 4.54, "below_conduction_band_eV": 1.2}, {"charges": "0/-1", "above_valence_band_eV": 4.55, "below_conduction_band_eV": 1.18}, {"charges": "-1/-2", "above_valence_band_eV": 5.22, "below_conduction_band_eV": 0.51}, {"charges": "-2/-3", "above_valence_band_eV": 5.54, "below_conduction_band_eV": 0.19}], "capture_of_a_carrier": {"charge_before": 3, "captures": "electron", "zero_phonon_line_eV": 3.24, "relaxation_energy_eV": 1.52, "mean_phonon_energy_meV": 77, "huang_rhys_factor": 19.9, "classical_barrier_to_nonradiative_capture_eV": 0.48, "emission_peak_if_radiative_eV": 1.72, "emission_width_at_300_K_eV": 0.85}}}, "DD-RSH-CAM": {"method": {"name": "DD-RSH-CAM supercell at one k-point, with the atoms relaxed from where r²SCAN left them after a search in PBEsol, and also from where the other hybrid did, and corrected for its size, with r²SCAN's changes of energy in a larger supercell of 192 atoms", "program": "Our DFT code, after the semilocal runs in VASP 6.6.1, with our own scripts for the search, the relaxations and the size correction", "known_error": "As it's run here, against 9 measured levels of interstitials (all in Si or Ge), this method was 0.23 eV off on average, or 20% of the gap (54% at worst), and mostly too high, where guessing mid-gap is 26% off. Any that it didn't find in the gap (2) count as at its edge. That missed our pass mark, since it lacked over a fifth of the levels. It gave no value for 1 more. The tests of the method as it's run here weren't blind: the calculation, and our rules for which values count, were refined after results on those cases had been seen, though nothing was fitted to them."}, "values": {"host_band_gap_eV": 6.72, "stable_charges": [4, 3, 2, 1, 0, -1, -2, -3], "further_charges_may_be_stable": true, "transition_levels": [{"charges": "+4/+3", "above_valence_band_eV": 1.89, "below_conduction_band_eV": 4.83}, {"charges": "+3/+2", "above_valence_band_eV": 2.81, "below_conduction_band_eV": 3.91}, {"charges": "+2/+1", "above_valence_band_eV": 4.97, "below_conduction_band_eV": 1.76}, {"charges": "+1/0", "above_valence_band_eV": 5.43, "below_conduction_band_eV": 1.29}, {"charges": "0/-1", "above_valence_band_eV": 5.79, "below_conduction_band_eV": 0.93}, {"charges": "-1/-2", "above_valence_band_eV": 5.9, "below_conduction_band_eV": 0.82}, {"charges": "-2/-3", "above_valence_band_eV": 6.0, "below_conduction_band_eV": 0.73}]}}}, "formation_energy_from_the_elements_in_mid_gap": {"about": "The guest comes from its element at 0 K, and any atom that it replaces returns to its own, so no compound limits their chemical potentials. The Fermi level is in the middle of HSE06's gap, and each method has its own lowest charge there. The elements have r²SCAN's structures and magnetic orders in each method, but for weak moments and moves worth under 0.05 eV, and any change that r²SCAN found in a larger supercell is added in each. Unless it's noted otherwise, the r²SCAN and rev-vdW-DF2 values are VASP's, shifted by our DFT code's difference from it on single points in r²SCAN. The HSE06 value comes from the same code and supercells as its levels, with no dispersion forces. The rev-vdW-DF2 value comes from single points in VASP on r²SCAN's structures and spins, at each charge within 0.5 eV of the lowest in r²SCAN. HSE06's and rev-vdW-DF2's formation energies haven't been checked against measurements. HSE06's value rests on elemental Mn, and a hybrid is poorly suited to a magnetic metal.", "r²SCAN": {"program": "VASP, shifted towards our DFT code", "charge": 2, "energy_eV": 2.54}, "HSE06": {"program": "our DFT code", "charge": 2, "energy_eV": 2.19, "by_charge_with_fermi_level_at_valence_band_top_eV": {"+4": -7.8, "+3": -6.04, "+2": -3.55, "+1": 0.21, "0": 4.75, "−1": 9.3, "−2": 14.53, "−3": 20.07}}, "rev-vdW-DF2": {"program": "VASP, shifted towards our DFT code", "charge": 2, "energy_eV": 2.79}, "agreement": {"on_the_sign": "they agree", "spread_eV": 0.6, "spread_as_percent_of_the_mean_size": 24}}, "explaining_quantities": {"about": "These are for the first supercell, and the charges that came out stable, except those whose energy is only an estimate. Each functional relaxes from the last one's structure, and stops once it's predicted to gain under 8 meV more (16 in r²SCAN, after its first step), so distances may be a few hundredths of an Å off its own minimum, or still the last one's. One k-point can split bonds that should be equal, by as much as 6% for a soft centre in a narrow gap, and so a splitting of that size doesn't show a real distortion. A guest's move off its site may be false too. Orbitals are Kohn–Sham ones at the supercell's one k-point, which misses the band edges, and count from that functional's own valence-band top with no correction for the cell's charge, so they aren't transition levels. The nearest atoms needn't all be bonded.", "host_band_edges_on_r²SCAN's_structure_with_the_mean_potentials_aligned": {"r²SCAN": {"valence_band_top_eV": 0.0, "conduction_band_bottom_eV": 4.57}, "HSE06": {"valence_band_top_eV": -0.73, "conduction_band_bottom_eV": 4.98}}, "host_static_permittivity_in_r²SCAN_principal_values": [20.5, 24.6, 25.8], "r²SCAN": {"moments_and_shares": "within VASP's atomic spheres", "by_charge": {"+5": {"is_settled": false, "nearest_atoms_Å": {"O": [1.85, 1.85, 1.88, 1.88, 1.9, 1.91]}, "largest_move_of_a_host_atom_Å": 0.84, "the_cell's_moment_μB": 2, "moment_on_the_guest_μB": 2.68, "highest_filled_orbital": {"eV": -0.13, "percent_on_the_guest": 0}, "lowest_empty_orbital": {"eV": 0.65, "percent_on_the_guest": 1}}, "+4": {"nearest_atoms_Å": {"O": [1.86, 1.86, 1.87, 1.88, 1.89, 1.9]}, "largest_move_of_a_host_atom_Å": 0.88, "the_cell's_moment_μB": 3, "moment_on_the_guest_μB": 2.7, "highest_filled_orbital": {"eV": -0.09, "percent_on_the_guest": 3}, "lowest_empty_orbital": {"eV": 2.42, "percent_on_the_guest": 79}}, "+3": {"is_settled": false, "nearest_atoms_Å": {"O": [1.88, 1.89, 1.89, 1.92, 1.95, 1.98]}, "largest_move_of_a_host_atom_Å": 0.76, "the_cell's_moment_μB": 2, "moment_on_the_guest_μB": 1.88, "highest_filled_orbital": {"eV": 1.61, "percent_on_the_guest": 74}, "lowest_empty_orbital": {"eV": 2.86, "percent_on_the_guest": 80}}, "+2": {"is_settled": false, "nearest_atoms_Å": {"O": [1.89, 1.93, 1.96, 1.97, 2.04, 2.09]}, "largest_move_of_a_host_atom_Å": 0.54, "the_cell's_moment_μB": 1, "moment_on_the_guest_μB": 0.99, "highest_filled_orbital": {"eV": 1.91, "percent_on_the_guest": 79}, "lowest_empty_orbital": {"eV": 3.63, "percent_on_the_guest": 80}}, "+1": {"nearest_atoms_Å": {"O": [1.91, 1.92, 1.96, 1.97, 2.15]}, "largest_move_of_a_host_atom_Å": 0.21, "the_cell's_moment_μB": 2, "moment_on_the_guest_μB": 1.86, "highest_filled_orbital": {"eV": 2.59, "percent_on_the_guest": 72}, "lowest_empty_orbital": {"eV": 4.14, "percent_on_the_guest": 53}}, "0": {"nearest_atoms_Å": {"O": [1.91, 1.95, 1.96, 1.98, 2.1]}, "largest_move_of_a_host_atom_Å": 0.28, "the_cell's_moment_μB": 1, "moment_on_the_guest_μB": 1.25, "highest_filled_orbital": {"eV": 2.87, "percent_on_the_guest": 43}, "lowest_empty_orbital": {"eV": 4.09, "percent_on_the_guest": 60}}, "-1": {"nearest_atoms_Å": {"O": [1.97, 1.97, 2.02, 2.03, 2.07], "Hf": [2.41]}, "largest_move_of_a_host_atom_Å": 0.36, "the_cell's_moment_μB": 0, "highest_filled_orbital": {"eV": 2.88, "percent_on_the_guest": 73}, "lowest_empty_orbital": {"eV": 4.6, "percent_on_the_guest": 6}}, "-2": {"nearest_atoms_Å": {"O": [1.93, 2.02, 2.07, 2.1, 2.36]}, "largest_move_of_a_host_atom_Å": 0.45, "the_cell's_moment_μB": 1, "moment_on_the_guest_μB": 1.53, "highest_filled_orbital": {"eV": 3.48, "percent_on_the_guest": 51}, "lowest_empty_orbital": {"eV": 4.59, "percent_on_the_guest": 3}}, "-3": {"nearest_atoms_Å": {"O": [1.93, 1.98, 2.03, 2.08]}, "largest_move_of_a_host_atom_Å": 0.53, "the_cell's_moment_μB": 0, "highest_filled_orbital": {"eV": 3.37, "percent_on_the_guest": 55}, "lowest_empty_orbital": {"eV": 4.61, "percent_on_the_guest": 1}}}}, "HSE06": {"moments_and_shares": "Hirshfeld's and Voronoi's, in our DFT code", "by_charge": {"+5": {"is_settled": false, "nearest_atoms_Å": {"O": [1.83, 1.84, 1.86, 1.87, 1.88, 1.89]}, "largest_move_of_a_host_atom_Å": 0.84, "the_cell's_moment_μB": 2, "moment_on_the_guest_μB": 2.66, "highest_filled_orbital": {"eV": -0.14, "percent_on_the_guest": 0}, "lowest_empty_orbital": {"eV": 2.05, "percent_on_the_guest": 0}}, "+4": {"nearest_atoms_Å": {"O": [1.84, 1.85, 1.86, 1.88, 1.88, 1.88]}, "largest_move_of_a_host_atom_Å": 0.9, "the_cell's_moment_μB": 3, "moment_on_the_guest_μB": 2.67, "highest_filled_orbital": {"eV": -0.09, "percent_on_the_guest": 0}, "lowest_empty_orbital": {"eV": 3.95, "percent_on_the_guest": 65}}, "+3": {"nearest_atoms_Å": {"O": [1.83, 1.85, 1.88, 1.91, 2.18, 2.25]}, "largest_move_of_a_host_atom_Å": 0.4, "the_cell's_moment_μB": 4, "moment_on_the_guest_μB": 3.41, "highest_filled_orbital": {"eV": 0.56, "percent_on_the_guest": 36}, "lowest_empty_orbital": {"eV": 4.29, "percent_on_the_guest": 52}}, "+2": {"nearest_atoms_Å": {"O": [1.95, 2.03, 2.07, 2.08, 2.15, 2.19]}, "largest_move_of_a_host_atom_Å": 0.41, "the_cell's_moment_μB": 5, "moment_on_the_guest_μB": 4.22, "highest_filled_orbital": {"eV": 1.73, "percent_on_the_guest": 51}, "lowest_empty_orbital": {"eV": 4.89, "percent_on_the_guest": 34}}, "+1": {"nearest_atoms_Å": {"O": [1.94, 1.99, 2.07, 2.09, 2.09]}, "largest_move_of_a_host_atom_Å": 0.25, "the_cell's_moment_μB": 4, "moment_on_the_guest_μB": 3.58, "highest_filled_orbital": {"eV": 3.2, "percent_on_the_guest": 49}, "lowest_empty_orbital": {"eV": 5.24, "percent_on_the_guest": 26}}, "0": {"nearest_atoms_Å": {"O": [1.91, 1.96, 1.97, 1.98, 2.11]}, "largest_move_of_a_host_atom_Å": 0.29, "the_cell's_moment_μB": 1, "moment_on_the_guest_μB": 1.38, "highest_filled_orbital": {"eV": 3.46, "percent_on_the_guest": 32}, "lowest_empty_orbital": {"eV": 5.57, "percent_on_the_guest": 20}}, "-1": {"nearest_atoms_Å": {"O": [1.96, 1.98, 2.03, 2.03, 2.05], "Hf": [2.43]}, "largest_move_of_a_host_atom_Å": 0.36, "the_cell's_moment_μB": 0, "highest_filled_orbital": {"eV": 3.31, "percent_on_the_guest": 36}, "lowest_empty_orbital": {"eV": 5.8, "percent_on_the_guest": 1}}, "-2": {"nearest_atoms_Å": {"O": [1.93, 2.01, 2.11, 2.11, 2.31]}, "largest_move_of_a_host_atom_Å": 0.43, "the_cell's_moment_μB": 1, "moment_on_the_guest_μB": 2.02, "highest_filled_orbital": {"eV": 4.32, "percent_on_the_guest": 28}, "lowest_empty_orbital": {"eV": 5.76, "percent_on_the_guest": 2}}, "-3": {"nearest_atoms_Å": {"O": [1.93, 1.97, 2.04, 2.07]}, "largest_move_of_a_host_atom_Å": 0.53, "the_cell's_moment_μB": 0, "highest_filled_orbital": {"eV": 3.84, "percent_on_the_guest": 42}, "lowest_empty_orbital": {"eV": 5.79, "percent_on_the_guest": 1}}}}, "DD-RSH-CAM": {"moments_and_shares": "Hirshfeld's and Voronoi's, in our DFT code", "by_charge": {"+5": {"is_settled": false, "nearest_atoms_Å": {"O": [1.83, 1.84, 1.85, 1.87, 1.87, 1.89]}, "largest_move_of_a_host_atom_Å": 0.81, "the_cell's_moment_μB": 2, "moment_on_the_guest_μB": 2.86, "highest_filled_orbital": {"eV": -0.13, "percent_on_the_guest": 0}, "lowest_empty_orbital": {"eV": 3.61, "percent_on_the_guest": 0}}, "+4": {"nearest_atoms_Å": {"O": [1.83, 1.85, 1.85, 1.86, 1.87, 1.87]}, "largest_move_of_a_host_atom_Å": 0.87, "the_cell's_moment_μB": 3, "moment_on_the_guest_μB": 2.86, "highest_filled_orbital": {"eV": -0.09, "percent_on_the_guest": 0}, "lowest_empty_orbital": {"eV": 5.22, "percent_on_the_guest": 50}}, "+3": {"nearest_atoms_Å": {"O": [1.84, 1.86, 1.87, 1.91, 2.14, 2.15]}, "largest_move_of_a_host_atom_Å": 0.52, "the_cell's_moment_μB": 4, "moment_on_the_guest_μB": 3.56, "highest_filled_orbital": {"eV": 0.37, "percent_on_the_guest": 24}, "lowest_empty_orbital": {"eV": 5.88, "percent_on_the_guest": 52}}, "+2": {"nearest_atoms_Å": {"O": [1.96, 2.04, 2.06, 2.07, 2.14, 2.14]}, "largest_move_of_a_host_atom_Å": 0.43, "the_cell's_moment_μB": 5, "moment_on_the_guest_μB": 4.34, "highest_filled_orbital": {"eV": 1.17, "percent_on_the_guest": 40}, "lowest_empty_orbital": {"eV": 6.27, "percent_on_the_guest": 19}}, "+1": {"nearest_atoms_Å": {"O": [1.96, 2.01, 2.06, 2.06, 2.09]}, "largest_move_of_a_host_atom_Å": 0.3, "the_cell's_moment_μB": 4, "moment_on_the_guest_μB": 4.06, "highest_filled_orbital": {"eV": 4.08, "percent_on_the_guest": 25}, "lowest_empty_orbital": {"eV": 6.54, "percent_on_the_guest": 13}}, "0": {"nearest_atoms_Å": {"O": [1.96, 2.04, 2.06, 2.06, 2.06]}, "largest_move_of_a_host_atom_Å": 0.31, "the_cell's_moment_μB": 3, "moment_on_the_guest_μB": 3.85, "highest_filled_orbital": {"eV": 4.13, "percent_on_the_guest": 19}, "lowest_empty_orbital": {"eV": 6.59, "percent_on_the_guest": 7}}, "-1": {"nearest_atoms_Å": {"O": [1.98, 2.06, 2.1, 2.1, 2.11]}, "largest_move_of_a_host_atom_Å": 0.36, "the_cell's_moment_μB": 2, "moment_on_the_guest_μB": 3.63, "highest_filled_orbital": {"eV": 4.74, "percent_on_the_guest": 21}, "lowest_empty_orbital": {"eV": 6.53, "percent_on_the_guest": 10}}, "-2": {"nearest_atoms_Å": {"O": [1.98, 2.04, 2.13, 2.14, 2.16]}, "largest_move_of_a_host_atom_Å": 0.35, "the_cell's_moment_μB": 1, "moment_on_the_guest_μB": 3.5, "highest_filled_orbital": {"eV": 4.9, "percent_on_the_guest": 16}, "lowest_empty_orbital": {"eV": 6.76, "percent_on_the_guest": 2}}, "-3": {"nearest_atoms_Å": {"O": [2.02, 2.07, 2.07, 2.3], "Zr": [2.52]}, "largest_move_of_a_host_atom_Å": 0.75, "the_cell's_moment_μB": 2, "moment_on_the_guest_μB": 3.78, "highest_filled_orbital": {"eV": 4.82, "percent_on_the_guest": 15}, "lowest_empty_orbital": {"eV": 6.74, "percent_on_the_guest": 5}}}}}, "structure": {"host": {"relaxed_in": "r²SCAN", "relaxed_by": "our DFT code", "cell": {"a": 5.051, "b": 5.078, "c": 5.266, "beta": 90.03}, "sites": [["Hf", "2a", 0.2324, 0, 0.032], ["Zr", "2a", 0.234, 0.501, 0.4687], ["O", "2a", 0.0368, 0.2497, 0.7328], ["O", "2a", 0.0386, 0.7501, 0.7708], ["O", "2a", 0.428, 0.1385, 0.3663], ["O", "2a", 0.4337, 0.6431, 0.1328]], "starting_structure": "an ordered model of a disordered alloy, made by putting other elements into a structure from the Materials Project or the Crystallography Open Database and relaxing it with the learned potential PET-OMat"}, "defect_in_r²SCAN": {"supercell_vectors_Å": [[-0.005, 0.0, 10.532], [10.099, 0.0, 5.265], [-0.002, 10.155, 5.266]], "the_16_nearest_atoms_from_the_guest_by_charge_Å": {"+5, not settled": [["O", -0.85, 0.96, 1.34], ["O", 1.19, 1.38, -0.36], ["O", 1.04, -0.84, 1.32], ["O", 1.08, -1.03, -1.15], ["O", -1.32, -1.36, 0.1], ["O", -1.23, 0.78, -1.23], ["Hf", 0.18, 0.08, -2.69], ["Zr", -2.71, 0.24, 0.58], ["Zr", 2.79, 0.19, 0.57], ["Zr", 0.08, -2.75, 0.75], ["Zr", 0.25, 2.86, 0.91], ["O", 1.59, 1.47, 2.17], ["Hf", 0.23, 0.24, 3.17], ["O", -0.91, -1.62, 2.61], ["O", -0.96, -1.62, -2.91], ["O", -1.46, 3.45, -0.06]], "+4": [["O", -0.88, 0.95, -1.33], ["O", 1.17, 1.42, 0.29], ["O", 1.05, -0.87, -1.29], ["O", 1.18, -0.91, 1.15], ["O", -1.31, -1.36, -0.05], ["O", -1.26, 0.77, 1.2], ["Zr", 0.15, 0.05, 2.73], ["Hf", -2.71, 0.2, -0.62], ["Hf", 2.76, 0.19, -0.57], ["Hf", -0.05, -2.74, -0.93], ["Hf", 0.26, 2.84, -0.99], ["O", 1.56, 1.45, -2.19], ["Zr", 0.19, 0.14, -3.19], ["O", -0.84, -1.71, -2.63], ["O", -0.9, -1.74, 2.77], ["O", -1.41, 3.49, -0.01]], "+3, not settled": [["O", -0.87, 1.01, -1.33], ["O", -1.29, -1.38, -0.02], ["O", 1.17, 1.43, 0.4], ["O", 1.28, -0.94, 1.08], ["O", 1.14, -0.85, -1.34], ["O", -1.35, 0.83, 1.19], ["Zr", 0.24, 0.2, 2.51], ["Hf", -2.67, 0.27, -0.55], ["Hf", 2.75, 0.2, -0.49], ["Hf", 0.07, -2.67, -0.89], ["Hf", 0.28, 2.85, -0.92], ["O", 1.58, 1.48, -2.13], ["Zr", 0.22, 0.16, -3.15], ["O", -0.78, -1.72, -2.61], ["O", -0.8, -1.6, 2.77], ["O", -1.39, 3.52, 0.03]], "+2, not settled": [["O", -0.88, 1.05, -1.31], ["O", 1.3, -0.95, 1.07], ["O", -1.35, -1.42, 0.06], ["O", 1.18, 1.48, 0.53], ["O", -1.37, 0.88, 1.23], ["O", 1.28, -0.86, -1.42], ["Zr", 0.25, 0.24, 2.48], ["Hf", 0.15, -2.5, -0.83], ["Hf", -2.64, 0.29, -0.45], ["Hf", 2.71, 0.26, -0.4], ["O", 1.57, 1.54, -2.03], ["Hf", 0.27, 2.88, -0.81], ["Zr", 0.22, 0.23, -3.09], ["O", -0.77, -1.64, -2.56], ["O", -0.78, -1.58, 2.81], ["O", 1.26, -3.54, 0.57]], "+1": [["O", -0.86, 1.07, -1.32], ["O", 1.34, -1.06, 0.88], ["O", -1.3, -1.47, 0.06], ["O", 1.22, 1.44, 0.56], ["O", -1.43, 0.91, 1.32], ["Zr", 0.29, 0.19, 2.42], ["Hf", 0.35, -2.42, -0.81], ["Hf", -2.59, 0.27, -0.42], ["O", 1.74, -1.09, -1.79], ["Hf", 2.73, 0.18, -0.42], ["O", 1.61, 1.48, -1.98], ["Hf", 0.31, 2.85, -0.78], ["O", -0.65, -1.64, -2.54], ["Zr", 0.3, 0.2, -3.07], ["O", -0.68, -1.64, 2.8], ["O", -1.36, 3.52, 0.14]], "0": [["O", -0.83, 1.1, -1.32], ["O", 1.38, -1.1, 0.83], ["O", -1.25, -1.51, 0.05], ["O", 1.24, 1.42, 0.61], ["O", -1.38, 0.86, 1.33], ["Zr", 0.38, 0.16, 2.41], ["Hf", -2.53, 0.21, -0.42], ["Hf", 0.47, -2.39, -0.84], ["Hf", 2.68, 0.12, -0.45], ["Hf", 0.38, 2.82, -0.77], ["Zr", 0.38, 0.11, -2.92], ["O", 1.72, 1.47, -1.95], ["O", 1.98, -1.21, -1.91], ["O", -0.56, -1.73, -2.55], ["O", -0.6, -1.68, 2.79], ["O", -1.29, 3.48, 0.16]], "-1": [["O", -0.81, 1.1, 1.41], ["O", 1.37, -1.12, -0.87], ["O", 1.29, 1.41, -0.64], ["O", -1.27, -1.57, -0.12], ["O", -1.3, 0.88, -1.35], ["Hf", 0.39, 0.11, -2.38], ["Zr", -2.44, 0.16, 0.47], ["Zr", 0.46, -2.37, 0.84], ["Zr", 2.65, 0.1, 0.48], ["Zr", 0.37, 2.75, 0.8], ["Hf", 0.39, 0.07, 2.92], ["O", 1.74, 1.45, 2.03], ["O", 1.97, -1.23, 2.0], ["O", -0.64, -1.7, 2.58], ["O", -0.64, -1.67, -2.78], ["O", -1.32, 3.42, -0.14]], "-2": [["O", -0.9, 1.04, 1.36], ["O", 1.3, -1.22, -0.94], ["O", 1.33, 1.35, -0.85], ["O", -1.32, 0.75, -1.44], ["O", -1.43, -1.86, -0.24], ["Zr", -2.45, -0.02, 0.35], ["Hf", 0.37, 0.02, -2.46], ["Zr", 0.36, -2.47, 0.72], ["Zr", 2.63, 0.01, 0.36], ["Zr", 0.35, 2.59, 0.67], ["Hf", 0.35, -0.06, 2.76], ["O", 1.75, 1.35, 1.94], ["O", 1.92, -1.34, 1.87], ["O", -0.67, -1.87, 2.49], ["O", -0.66, -1.78, -2.87], ["O", -1.35, 3.3, -0.26]], "-3": [["O", -1.01, 0.92, 1.37], ["O", 1.31, 1.2, -0.87], ["O", 1.2, -1.34, -0.94], ["O", -1.37, 0.58, -1.46], ["Zr", -2.4, -0.35, 0.31], ["Hf", 0.27, -0.17, -2.47], ["Zr", 0.28, 2.41, 0.65], ["Zr", 2.57, -0.16, 0.35], ["Zr", 0.19, -2.58, 0.64], ["Hf", 0.28, -0.21, 2.68], ["O", 1.72, 1.2, 1.94], ["O", -1.72, -2.39, -0.18], ["O", 1.83, -1.5, 1.85], ["O", -0.76, -2.06, 2.47], ["O", -1.42, 3.14, -0.3], ["O", -0.76, -1.98, -2.85]]}}}, "notes": {"on all the methods": ["Charges from +5 to −3 were calculated, in a supercell of 96 atoms whose images lie 10.5 Å apart. There, at one mean-value k-point, away from Γ, VASP relaxed 350 defect structures with PBEsol, and then, with r²SCAN, the best at each charge that the defect held. A relaxation stops, often at its first step in the second functional, once it is predicted to gain under 4 meV more in the first or 8 meV in the second (16 after its first step), and that gain is counted. One that runs out of steps may have up to 50 meV left. The size correction (after Kumagai and Oba) uses a static permittivity of 20 to 26 by axis. Of the structures in PBEsol, 216 began from random places, at charges of +5, +4, +3, +2, +1, 0, −1, −2 and −3, and five of these came to no usable end. An earlier best structure at each such charge was also relaxed further in PBEsol, towards a tolerance of 0.2 meV. Where PBEsol left other forms near the best there, the lowest few were relaxed in r²SCAN too. Last, 19 in PBEsol began from the best structure of a nearby charge. That stage, with its finds carried to nearby charges, lowered the first supercell's own state by 0.11 eV at +4. Since the first supercell's size can decide between close structures, three more of them, at charges of +4 and +3, were relaxed in r²SCAN in a larger one too. No clearly lower state came of that.", "Only its likeliest places and some random ones were calculated, so a lower one may have been missed.", "A guest that takes a host atom's site, and leaves that atom between the others, can count as this defect too, but the search often misses such forms. The values aren't compared with those of the two as separate defects, which may cost less.", "Only the nearest neighbours are listed, so longer bonds may be left out.", "Every value leaves out spin–orbit coupling, which in r²SCAN narrows the host's gap by 0.03 eV (1%).", "The host was relaxed with its symmetry kept. On a coarser k-mesh that both codes took, VASP's gap with the supercell's PAW files differs from our DFT code's in HSE06 by −0.027 eV (−0.5%), and in DD-RSH-CAM by −0.045 eV (−0.7%). The conduction-band bottom is set by our DFT code's gap, so depths below it from VASP's cells would change by as much against VASP's own.", "DD-RSH-CAM's share of exact exchange comes from the electronic permittivity in r²SCAN, and wasn't made self-consistent. Fitted to the screening in the random-phase approximation on r²SCAN's bands, its inverse range is 1.51 Å⁻¹.", "The search can still miss a lower structure. In 91 settled defects of a random sample, twelve further random starting structures at each charge that they held lowered the least energy at some Fermi level by over 0.1 eV in 11, in r²SCAN's first supercell. The median of those falls was 0.4 eV (17% of the gap), and the largest 1.9 eV. Counting unstable charges too, 27 of 424 states fell by over 0.1 eV. This record's search had one more round than was tested there, and how often that still misses a structure wasn't measured.", "At a charge of +4, the search's last stage replaced its earlier state, for a gain of under 0.5 eV. That earlier state could still be the lower in a larger supercell or a hybrid.", "To scale any error here, 0.1 eV is 1.8% of this crystal's gap in HSE06. The tests and other runs of ours that the methods' notes cite mostly used earlier builds of the programs."], "on r²SCAN": ["Aligned by the mean electrostatic potential, HSE06's valence-band top lies 0.73 eV below r²SCAN's, and its conduction-band bottom 0.41 eV above r²SCAN's, whose gap is 4.57 eV with the supercell's settings. Unless it is said below, a deep level stays put while those edges move, so its depth changes by that edge's shift.", "With r²SCAN, VASP also relaxed the states that are stable or nearly so in a larger supercell, of 192 atoms whose images lie 14.3 Å apart, and corrected them likewise. That changed their energies by +0.54 eV at +5, +0.58 eV at +4, +0.26 eV at +3, +0.11 eV at +2, 0.00 eV at +1, 0.00 eV at 0, −0.01 eV at −1, −0.02 eV at −2 and −0.04 eV at −3. The results include those changes, while the structures and the relaxation that follows a capture are the first cell's. Any other charge takes the change of the nearest one that was repeated. Counting from the valence-band top, the first cell alone gave (+5/+4) at 0.20 eV; (+4/+3) at 2.29 eV; (+3/+2) at 2.75 eV; (+2/+1) at 3.53 eV; (+1/0) at 4.19 eV; (0/−1) at 4.35 eV; (−1/−2) at 5.08 eV; (−2/−3) at 5.19 eV. Not all of that is settled. A still larger cell might move (+4/+3), (+3/+2), (+2/+1) and the formation energy by up to as much again, either way.", "At a charge of +3, with two unpaired electrons and 91% of the atoms' spin on one Mn, it has 6 O at 1.88 to 1.98 Å, and one O atom has moved 0.8 Å towards it. At a charge of +2, with one unpaired electron and 87% of the atoms' spin on one Mn, it has 6 O at 1.89 to 2.09 Å. At a charge of +4, with three unpaired electrons and 93% of the atoms' spin on one Mn, it has 6 O at 1.86 to 1.90 Å, and one O atom has moved 0.9 Å towards it. At a charge of +1, with two unpaired electrons and 86% of the atoms' spin on one Mn, it has 5 O at 1.91 to 2.15 Å. At a charge of +5, with two unpaired electrons and 71% of the atoms' spin on one Mn, it has 6 O at 1.85 to 1.91 Å, and one O atom has moved 0.8 Å towards it.", "At a charge of +3 the defect can capture an electron from the conduction-band bottom, which frees 3.11 eV. The atoms then move, by 3.5 amu^½ Å in mass-weighted distance, and give 1.00 eV to phonons, so the emission peaks at 2.11 eV. Of that relaxation, 0.28 eV is the correction for the cell's size, mostly for the ions' polarisation beyond it. The motion and its forces are only those within the cell. By the forces that set off that motion, the phonons' mean energy is 61 meV, and so the Huang–Rhys factor is 16. That makes the band 0.58 eV wide at half its height in the cold, and 0.64 eV at 300 K. The two states' parabolas cross 1.1 eV up, which is the classical barrier to capture without light. Any error in HSE06's gap passes into these energies. Stiff modes rule the phonons' mean energy, so the Huang–Rhys factor is a lower bound. This isn't the light of a transition within Mn's own d or f shells, which wasn't calculated. The electron is taken from its band's edge, though by this method it first traps itself in this crystal, by 0.38 eV, which would lower the zero-phonon line by as much. In our tests of an earlier version of this method in GaN, emission peaks were 0.15 to 0.9 eV too low, or 4 to 26% of its gap.", "Where Mn has a partly filled d or f shell, its levels are less sure, since r²SCAN misplaces such a shell. The spin isn't settled, since in the first supercell, with four unpaired electrons the charge of +5 lies only about 0.01 eV higher than with two; and with four unpaired electrons the charge of +3 lies only about 0.08 eV higher than with two; and with three unpaired electrons the charge of +2 lies only about 0.05 eV higher than with one. At a charge of +5 the correction for the cell's size is 2.3 eV. It takes the charge as a point, and hasn't been tested here at so high a charge, so what rests on that state is less sure than usual.", "At a charge of +5, but for the move of the valence-band top to HSE06's, holes are bound hardly more deeply than in the perfect crystal, if at all, and may lie on the host. So that charge isn't counted. Whether a charge more positive than +4 is stable isn't known, since that turns on an energy that this method can't give.", "These numbers aren't settled, and are only for information. With the Fermi level at the valence-band top, the formation energy came out at −7.97 eV at a charge of +5. Counted from the valence-band top, the runs put the level (+5/+4) at 0.24 eV.", "With the Fermi level less than 1.93 eV above the valence-band top its energy is below zero, so it would form until it had pushed the Fermi level back.", "The charges 0 and −2 are stable by 0.07 eV at most, which is within this method's error, so they may not all be stable. Its structure at a charge of 0, −1, −2 and −3 isn't described here, and may differ by bonds that are broken or made. HSE06 often makes so wide a gap too narrow, by a few tenths of an eV or, in the widest, by over 2 eV, so levels may lie further from one edge or both than is given, and one just inside the true gap may be missed. The edges' error also passes into the formation energies of charged states, and of those with a shallow or localised carrier.", "The chemical potentials rest on energies at 0 K in r²SCAN, by our DFT code, of the elements, the host and any competing phases, each relaxed within its symmetry and searched for lower magnetic states in small cells. Those phases were picked from lists of known and predicted crystals by earlier calculations and learned potentials' estimates, so one may have been missed. Unmeasured cells that seem to be only the host with a little of the guest weren't counted."], "on HSE06": ["Our DFT code then relaxed the perfect cell and 22 of the defect's structures in HSE06, on the same lattice. The perfect cell's atoms moved by up to 0.02 Å, which gained 0.13 eV, and the defect's structures were given the same moves beforehand. The valence-band top and the gap of 5.74 eV are HSE06's by our DFT code for the crystal's own cell, whose atoms were relaxed likewise, but on a k-mesh and with its symmetry kept. That widened the gap by 0.03 eV.", "The study in r²SCAN has these doubts. At a charge of +5, but for the move of the valence-band top to HSE06's, holes are bound hardly more deeply than in the perfect crystal, if at all, and may lie on the host. So that charge isn't counted. Whether a charge more positive than +4 is stable isn't known, since that turns on an energy that this method can't give. The hybrid started only from its structures and what those became in the other hybrid, so a level beside a charge of +5 isn't settled here either.", "At a charge of +5 the last holes include some on the host's atoms, up to 3.2 Å from the guest. Their level of 0.23 eV is hardly deeper, if at all, than that of a hole in the perfect crystal, which we estimate at 0.46 eV. So that charge isn't counted. Whether a charge more positive than +4 is stable isn't known.", "At each structure's end our DFT code searched for a lower electronic state, with the net spin free. The atoms were held in that search, so it can miss a state that is lower only once they have moved. For the states that count it found none more than 0.03 eV lower.", "At a charge of +3 the defect was also relaxed from the structure and spin that it has in DD-RSH-CAM, which gave no clearly lower state that it holds tightly. At a charge of +2 the defect was also relaxed from the structure and spin that it has in DD-RSH-CAM, which gave the state that counts, whose gain on relaxing is from there. At a charge of 0 the defect was also relaxed from the structure and spin that it has in DD-RSH-CAM, which gave no clearly lower state that it holds tightly. At a charge of −1 the defect was also relaxed from the structure and spin that it has in DD-RSH-CAM, which gave no clearly lower state that it holds tightly. At a charge of −3 the defect was also relaxed from the structure and spin that it has in DD-RSH-CAM, which gave no clearly lower state that it holds tightly.", "With r²SCAN, VASP also relaxed the states that are stable or nearly so in a larger supercell, of 192 atoms whose images lie 14.3 Å apart, and corrected them likewise. That changed their energies by +0.54 eV at +5, +0.58 eV at +4, +0.26 eV at +3, +0.11 eV at +2, 0.00 eV at +1, 0.00 eV at 0, −0.01 eV at −1, −0.02 eV at −2 and −0.04 eV at −3. HSE06 wasn't run in that cell, and its energies at those charges are given the same changes. A still larger cell might move a level by up to as much again, either way. Any other charge takes the change of the nearest one that was repeated.", "As the Fermi level rises through the gap, the defect's charge seems to go from +5 to +4, then +3, then +2, then +1, then 0, then −1, then −2, then −3. (+5/+4) isn't settled, and came out 0.23 eV above the valence-band top and 5.51 eV below the conduction-band bottom. (+4/+3) lies 1.76 eV above the valence-band top and 3.98 eV below the conduction-band bottom. (+3/+2) lies 2.49 eV above the valence-band top and 3.24 eV below the conduction-band bottom. (+2/+1) lies 3.76 eV above the valence-band top and 1.97 eV below the conduction-band bottom. (+1/0) lies 4.54 eV above the valence-band top and 1.20 eV below the conduction-band bottom. (0/−1) lies 4.55 eV above the valence-band top and 1.18 eV below the conduction-band bottom. (−1/−2) lies 5.22 eV above the valence-band top and 0.51 eV below the conduction-band bottom. (−2/−3) lies 5.54 eV above the valence-band top and 0.19 eV below the conduction-band bottom.", "Counting from the valence-band top, the study from r²SCAN's energies, in HSE06's gap of 5.71 eV on r²SCAN's structure, has (+5/+4) at 0.25 eV; (+4/+3) at 1.97 eV; (+3/+2) at 2.59 eV; (+2/+1) at 3.41 eV; (+1/0) at 4.20 eV; (0/−1) at 4.34 eV; (−1/−2) at 5.07 eV; (−2/−3) at 5.17 eV. Not all of that study's levels are settled.", "At a charge of +3, with four unpaired electrons and 85% of the atoms' spin on one Mn, it has 5 O at 1.83 to 2.18 Å. At a charge of +4, with three unpaired electrons and 89% of the atoms' spin on one Mn, it has 6 O at 1.84 to 1.88 Å, and one O atom has moved 0.9 Å towards it. At a charge of +2, with five unpaired electrons and 84% of the atoms' spin on one Mn, it has 6 O at 1.95 to 2.19 Å. At a charge of +5, with two unpaired electrons and 68% of the atoms' spin on one Mn, it has 6 O at 1.83 to 1.89 Å, and one O atom has moved 0.8 Å towards it. At a charge of +1, with four unpaired electrons and 82% of the atoms' spin on one Mn, it has 5 O at 1.94 to 2.09 Å.", "The defect's own relaxation in HSE06 gained 0.06 eV at +5, 0.04 eV at +4, 0.03 eV at +3, 0.04 eV at +2, 0.02 eV at +1, 0.01 eV at 0, 0.03 eV at −1, 0.03 eV at −2 and 0.03 eV at −3.", "At a charge of +3 the defect can capture an electron from the conduction-band bottom, which frees 3.24 eV. The atoms then move, by 2.5 amu^½ Å in mass-weighted distance, and give 1.52 eV to phonons, so the emission peaks at 1.72 eV. Of that relaxation, 0.30 eV is the correction for the cell's size, mostly for the ions' polarisation beyond it. The motion and its forces are only those within the cell. By the forces that set off that motion, the phonons' mean energy is 77 meV, and so the Huang–Rhys factor is 20. That makes the band 0.80 eV wide at half its height in the cold, and 0.85 eV at 300 K. The two states' parabolas cross 0.48 eV up, which is the classical barrier to capture without light. Any error in HSE06's gap passes into these energies. Stiff modes rule the phonons' mean energy, so the Huang–Rhys factor is a lower bound. This isn't the light of a transition within Mn's own d or f shells, which wasn't calculated. This hybrid's light, as it's calculated here, wasn't checked against measurement.", "Where Mn has a partly filled d or f shell, its levels are less sure, since its starting structures and spins come from semilocal functionals, and a hybrid too can misplace such a shell. That near the valence-band top, and at so high a charge, (+5/+4) may not lie in the gap at all, given the error of the correction for the cell's size. That near the conduction-band bottom, and at so high a charge, (−2/−3) may not lie in the gap at all, given the error of the correction for the cell's size. At a charge of +5 the correction for the cell's size is 1.6 eV. It takes the charge as a point, and hasn't been tested here at so high a charge, so what rests on that state is less sure than usual.", "The charge 0 is stable by only 0.01 eV, which is within this method's error, so it may not be stable at all. HSE06 often makes so wide a gap too narrow, by a few tenths of an eV or, in the widest, by over 2 eV, so levels may lie further from one edge or both than is given, and one just inside the true gap may be missed.", "The search can miss holes that are trapped on separate anions, and the hybrid was given a further start for them only where its notes say so, on one choice of atoms. So a state with several holes may lie lower than any here, by some tenths of an eV or more, which would move or add levels on the valence band's side."], "on DD-RSH-CAM": ["Our DFT code then relaxed the perfect cell and 22 of the defect's structures in DD-RSH-CAM, on the same lattice. The perfect cell's atoms moved by up to 0.06 Å, which gained 0.25 eV, and the defect's structures were given the same moves beforehand. The valence-band top and the gap of 6.72 eV are DD-RSH-CAM's by our DFT code for the crystal's own cell, whose atoms were relaxed likewise, but on a k-mesh and with its symmetry kept. That widened the gap by 0.06 eV. DD-RSH-CAM's share of exact exchange falls from 100% at short range to 20% at long range, which is the inverse of the crystal's electronic permittivity, and is half way between at 0.3 Å. Where a band edge is made of d levels whose shell isn't full, DD-RSH-CAM's gap can be far too wide: by 1 to 3 eV in the monoxides from MnO to NiO (Liu et al., 2020, J. Phys.: Condens. Matter 32, 015502). In our tests it is 0.7 eV too wide in TiO₂, whose shell is empty, and in LiCoO₂, whose cobalt has no moment, it is 6.5 eV where HSE06 gives 4.2.", "The study in r²SCAN has these doubts. At a charge of +5, but for the move of the valence-band top to HSE06's, holes are bound hardly more deeply than in the perfect crystal, if at all, and may lie on the host. So that charge isn't counted. Whether a charge more positive than +4 is stable isn't known, since that turns on an energy that this method can't give. The hybrid started only from its structures and what those became in the other hybrid, so a level beside a charge of +5 isn't settled here either.", "At a charge of +5 the last holes include some on the host's atoms, up to 3.2 Å from the guest. Their level of 1.01 eV is hardly deeper, if at all, than that of a hole in the perfect crystal, which we estimate at 1.25 eV. So that charge isn't counted. Whether a charge more positive than +4 is stable isn't known.", "At each structure's end our DFT code searched for a lower electronic state, with the net spin free. The atoms were held in that search, so it can miss a state that is lower only once they have moved. At a charge of +3 the state that counts is that search's, with four unpaired electrons, and lies 0.73 eV below the state with two unpaired electrons from which the search began, which is part of its gain on relaxing. At a charge of +2 the state that counts is that search's, with five unpaired electrons, and lies 1.43 eV below the state with one unpaired electron from which the search began, which is part of its gain on relaxing. At a charge of +1 the state that counts is that search's, with four unpaired electrons, and lies 0.97 eV below the state with two unpaired electrons from which the search began, which is part of its gain on relaxing. At a charge of 0 the state that counts is that search's, with three unpaired electrons, and lies 0.98 eV below the state with one unpaired electron from which the search began, which is part of its gain on relaxing. At a charge of −1 the state that counts is that search's, with two unpaired electrons, and lies 0.90 eV below the state with no net spin from which the search began, which is part of its gain on relaxing. At a charge of −3 the state that counts is that search's, with two unpaired electrons, and lies 1.51 eV below the state with no net spin from which the search began, which is part of its gain on relaxing.", "At a charge of +3 the defect was also relaxed from the structure and spin that it has in HSE06, which gave no clearly lower state that it holds tightly. At a charge of +2 the defect was also relaxed from the structure and spin that it has in HSE06, which gave no clearly lower state that it holds tightly. At a charge of 0 the defect was also relaxed from the structure and spin that it has in HSE06, which gave no clearly lower state that it holds tightly. At a charge of −1 the defect was also relaxed from the structure and spin that it has in HSE06, which gave no clearly lower state that it holds tightly. At a charge of −3 the defect was also relaxed from the structure and spin that it has in HSE06, which gave no clearly lower state that it holds tightly.", "With r²SCAN, VASP also relaxed the states that are stable or nearly so in a larger supercell, of 192 atoms whose images lie 14.3 Å apart, and corrected them likewise. That changed their energies by +0.54 eV at +5, +0.58 eV at +4, +0.26 eV at +3, +0.11 eV at +2, 0.00 eV at +1, 0.00 eV at 0, −0.01 eV at −1, −0.02 eV at −2 and −0.04 eV at −3. DD-RSH-CAM wasn't run in that cell, and its energies at those charges are given the same changes. A still larger cell might move a level by up to as much again, either way. Any other charge takes the change of the nearest one that was repeated.", "Counting from the valence-band top, the study from r²SCAN's energies, in HSE06's gap of 5.7 eV, has (+5/+4) at 0.25 eV; (+4/+3) at 1.97 eV; (+3/+2) at 2.59 eV; (+2/+1) at 3.41 eV; (+1/0) at 4.20 eV; (0/−1) at 4.34 eV; (−1/−2) at 5.07 eV; (−2/−3) at 5.17 eV. That puts (+5/+4) 5.46 eV, (+4/+3) 3.74 eV, (+3/+2) 3.11 eV, (+2/+1) 2.29 eV, (+1/0) 1.51 eV, (0/−1) 1.37 eV, (−1/−2) 0.63 eV and (−2/−3) 0.54 eV below HSE06's conduction-band bottom. Not all of that study's levels are settled.", "At a charge of +3, with four unpaired electrons and 89% of the atoms' spin on one Mn, it has 6 O at 1.84 to 2.15 Å. At a charge of +4, with three unpaired electrons and 95% of the atoms' spin on one Mn, it has 6 O at 1.83 to 1.87 Å, and one O atom has moved 0.9 Å towards it. At a charge of +2, with five unpaired electrons and 87% of the atoms' spin on one Mn, it has 6 O at 1.96 to 2.14 Å. At a charge of +5, with two unpaired electrons and 72% of the atoms' spin on one Mn, it has 6 O at 1.83 to 1.89 Å, and one O atom has moved 0.8 Å towards it. At a charge of +1, with four unpaired electrons and 81% of the atoms' spin on one Mn, it has 5 O at 1.96 to 2.09 Å.", "The defect's own relaxation in DD-RSH-CAM gained 0.23 eV at +5, 0.15 eV at +4, 0.85 eV at +3, 1.51 eV at +2, 1.07 eV at +1, 1.06 eV at 0, 1.05 eV at −1, 0.45 eV at −2 and 1.65 eV at −3.", "Of that relaxation, 0.27 eV is the correction for the cell's size, mostly for the ions' polarisation beyond it. The motion and its forces are only those within the cell. By the forces that set off that motion, the phonons' mean energy is 79 meV, and so the Huang–Rhys factor is 22. That makes the band 0.87 eV wide at half its height in the cold, and 0.92 eV at 300 K. The two states' parabolas cross 0.67 eV up, which is the classical barrier to capture without light. Any error in DD-RSH-CAM's gap passes into these energies. Stiff modes rule the phonons' mean energy, so the Huang–Rhys factor is a lower bound. This isn't the light of a transition within Mn's own d or f shells, which wasn't calculated. This hybrid's light, as it's calculated here, wasn't checked against measurement.", "Where Mn has a partly filled d or f shell, its levels are less sure, since its starting structures and spins come from semilocal functionals, and a hybrid too can misplace such a shell. At a charge of +5 the correction for the cell's size is 1.6 eV. It takes the charge as a point, and hasn't been tested here at so high a charge, so what rests on that state is less sure than usual.", "The charges −1 and −2 are stable by 0.06 eV at most, which is within this method's error, so they may not all be stable.", "The search can miss holes that are trapped on separate anions, and the hybrid was given a further start for them only where its notes say so, on one choice of atoms. So a state with several holes may lie lower than any here, by some tenths of an eV or more, which would move or add levels on the valence band's side."]}, "run_times": ["HSE06 single point, with a search for lower states, in our DFT code (96 atoms): 25 s on one H100.", "HSE06 relaxation, with a search for lower states, in our DFT code (96 atoms): 19 s on one H200.", "HSE06 band edges of the host in our DFT code (12 atoms): 17 s on 16 vCPUs (AMD EPYC).", "HSE06 relaxation of the host's own cell in our DFT code (12 atoms): 60 s on 8 vCPUs (Intel Xeon).", "HSE06 band edges of the host in our DFT code (12 atoms): 54 s on 8 vCPUs (Intel Xeon).", "HSE06 relaxation, with a search for lower states, in our DFT code, 22 runs (97 atoms): 1,512 to 7,584 s each on 8 vCPUs (AMD EPYC, Intel Xeon).", "DD-RSH-CAM single point, with a search for lower states, in our DFT code (96 atoms): 37 s on one H200.", "DD-RSH-CAM relaxation, with a search for lower states, in our DFT code (96 atoms): 30 s on one H200.", "DD-RSH-CAM band edges of the host in our DFT code (12 atoms): 31 s on 16 vCPUs (AMD EPYC).", "DD-RSH-CAM relaxation of the host's own cell in our DFT code (12 atoms): 119 s on 8 vCPUs (AMD EPYC).", "DD-RSH-CAM band edges of the host in our DFT code (12 atoms): 67 s on 8 vCPUs (AMD EPYC).", "DD-RSH-CAM relaxation, with a search for lower states, in our DFT code, 22 runs (97 atoms): 2,822 to 25,280 s each on 8 vCPUs (AMD EPYC, Intel Xeon).", "HSE06 single point, with a search for lower states, in our DFT code (97 atoms): 704 s on 8 vCPUs (AMD EPYC).", "DD-RSH-CAM single point, with a search for lower states, in our DFT code (97 atoms): 1,574 s on 8 vCPUs (Intel Xeon).", "HSE06 single point of a reference in our DFT code (29 atoms): 1,838 s on 8 vCPUs (AMD EPYC).", "r²SCAN single point, with a search for lower states, in our DFT code, 10 runs (96 to 97 atoms): 91 to 1,705 s each on 8 vCPUs (AMD EPYC, Intel Xeon).", "r²SCAN single point of a reference in our DFT code (29 atoms): 104 s on 8 vCPUs (AMD EPYC).", "G₀W₀ of the host in our DFT code (12 atoms): 27 s on 16 vCPUs (AMD EPYC).", "G₀W₀ of a doped supercell in our DFT code, 2 runs (97 atoms): 184 to 186 s each on 16 vCPUs (AMD EPYC)."]}